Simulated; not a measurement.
{"material": "RuAl(110) on LiYF₄(101) (scheelite structure)", "family": "metal films on oxides and halides", "design": {"metal": "RuAl(110)", "substrate": "LiYF4(101)"}, "interface": "RuAl(110) on LiYF₄(101) (scheelite structure)", "metal_structure": "caesium chloride", "model": "A clean film on a clean face, at 0 K. It is strained to a common cell with at least six of its atoms to a layer, and never to a smaller one or a multiple of that, even where the two lattices match, so it usually meets the face at many different sites. The work of adhesion is the work to part them, or twice the metal's surface energy if that is less. The contact angle follows from it by the Young–Dupré equation.", "method": "r²SCAN+rVV10 with PAW at 450 eV, in the DFT code. The learned potential PET-MAD searched for the face's reconstruction and the film's placing, and DFT relaxed the lowest that it found, with the ceramic's lower half held and the film's outer layers rigid. There is no dipole correction. Each material's crystal and surface energy, and an insulator's band edges, were calculated once beforehand, and aren't among this design's timed runs.", "check_against_measurements": {"summary": "The work of adhesion was compared with published wetting, mostly read at second hand (Harding 1970, Ogino 1973, Li 1992, Gladkikh 2015, and others). Nearly all is of liquid drops, whose works were divided by 0.78, the median ratio of the liquids' measured tensions to the calculated surface energies. On 46 pairs, changes were 0.73 J/m² off, against 0.84 for predicting none, but changes of substrate alone were no better than predicting none, and Fe, Co and Ni on silica came out about 1 J/m² too low. So the least change is supported only for a change of metal. A single contact angle, fitted to all pairs, does better, at 0.60. Pairs that reacted in the laboratory were left out, though some are allowed here, such as Ti on MgO. The angle was not scored, and the height and the barrier are unchecked. Three pairs that were found later, on Y₂O₃ and BaTiO₃, were missed by 0.4 to 0.6 J/m², and leave those figures nearly as they are. Only 16 of the listed crystals were compared, so the rest are unchecked, as are films of Sb, Bi and compounds.", "properties": {"work of adhesion": {"bar": "missed, with an error in a change of 0.73 J/m² where at most 0.45 was allowed, and 73% of signs right where 80% were needed", "least_change_taken_as_resolved": "0.8 J/m²"}}, "failed": {"a work of adhesion's change between two substrates": "an error in a change of 0.68 J/m², against a bar of 0.45 and 0.60 for predicting no change"}}, "warnings": ["The film is perfectly ordered, and none of its elements is let gather at a face. Its contact angle is only formal."], "work_of_adhesion_J_per_m2": 0.49, "work_to_part_J_per_m2": 0.49, "work_to_part_before_sides_relax_J_per_m2": 0.69, "work_to_part_by_PET_MAD_J_per_m2": 0.38, "contact_angle_degrees": 145, "metal_surface_energy_J_per_m2": 2.7, "ceramic_surface_energy_mean_of_both_faces_J_per_m2": 0.81, "first_layer_above_highest_ceramic_atom_angstrom": 1.91, "first_layer_to_nearest_ceramic_atom": {"Al–F": {"least_angstrom": 1.98, "mean_angstrom": 2.88}, "Al–Li": {"least_angstrom": 2.85, "mean_angstrom": 3.36}, "Al–Y": {"least_angstrom": 3.56, "mean_angstrom": 4.09}, "Ru–F": {"least_angstrom": 2.2, "mean_angstrom": 2.9}, "Ru–Li": {"least_angstrom": 2.69, "mean_angstrom": 3.36}, "Ru–Y": {"least_angstrom": 3.53, "mean_angstrom": 4.04}}, "in_the_top_angstrom_of_a_cell_of_the_bare_face": "2 F and 1 Li", "area_angstrom2": 91.4, "film_principal_strains": [0.0564, -0.0144], "angle_as_laid_between_film_shortest_in_plane_bond_and_face_shortest_repeat_degrees": 0.0, "k_mesh": [5, 2, 1], "electron_barrier_with_HSE06_edges_eV": 4.02, "ceramic_HSE06_gap_on_its_mesh_eV": 10.41, "barrier_range_over_the_middle_atoms_eV": 0.64, "barrier_definition": "The bulk's HSE06 conduction edge, lined up on the electrostatic potential at the slab's middle atoms, less the slab's r²SCAN+rVV10 Fermi level. The range is the span of those atoms' line-ups. That span is between single sites of a thin, relaxed slab, and isn't the mean's error. In 173 test designs the innermost atoms alone moved the mean by at most about 0.25 eV.", "bulk_HSE06_and_r2SCAN_edges_seconds_on_16_CPUs": 134, "crystals": ["LiYF₄ is indexed in I41/a, with a = 5.135 Å, c = 10.692 Å, as DFT relaxed it. It started from the Crystallography Open Database's entry 2001129, which PET-MAD relaxed first.", "RuAl is indexed in Pm-3m, with a = 2.977 Å, as DFT relaxed it. It started from the Crystallography Open Database's entry 1527371, which PET-MAD relaxed first."], "structure_relaxed_by_PET_MAD": {"cell_angstrom": [[2.04, 4.712, 0.0], [-15.307, 9.424, 0.0], [0.0, 0.0, 27.946]], "elements": ["F", "F", "F", "Li", "Li", "Li", "F", "F", "F", "F", "F", "F", "F", "F", "F", "Y", "Y", "Y", "Y", "Y", "Y", "F", "F", "F", "F", "F", "F", "F", "F", "F", "Li", "Li", "Li", "F", "F", "F", "F", "F", "F", "Li", "Li", "Li", "F", "F", "F", "F", "F", "F", "F", "F", "F", "Y", "Y", "Y", "Y", "Y", "Y", "F", "F", "F", "F", "F", "F", "F", "F", "F", "Li", "Li", "Li", "F", "F", "F", "Al", "Al", "Al", "Al", "Al", "Al", "Al", "Ru", "Ru", "Ru", "Ru", "Ru", "Ru", "Ru", "Al", "Al", "Al", "Al", "Al", "Al", "Al", "Ru", "Ru", "Ru", "Ru", "Ru", "Ru", "Ru", "Al", "Al", "Al", "Al", "Al", "Al", "Al", "Ru", "Ru", "Ru", "Ru", "Ru", "Ru", "Ru", "Al", "Al", "Al", "Al", "Al", "Al", "Al", "Ru", "Ru", "Ru", "Ru", "Ru", "Ru", "Ru"], "positions_angstrom": [[1.098, 3.417, 5.5], [-5.364, 3.417, 5.5], [-9.787, 8.129, 5.5], [-3.86, 4.173, 6.134], [-8.283, 8.885, 6.134], [-12.706, 13.597, 6.134], [-0.86, 5.033, 6.428], [-7.322, 5.033, 6.428], [-11.745, 9.745, 6.428], [-2.581, 2.977, 6.702], [-7.004, 7.689, 6.702], [-11.426, 12.4, 6.702], [-3.488, 5.803, 6.956], [-7.91, 10.515, 6.956], [-14.373, 10.515, 6.956], [-0.335, 3.004, 7.017], [-4.758, 7.716, 7.017], [-11.22, 7.716, 7.017], [-1.54, 6.232, 8.127], [-8.002, 6.232, 8.127], [-12.425, 10.944, 8.127], [-4.878, 3.411, 8.118], [-9.301, 8.123, 8.118], [-13.724, 12.835, 8.118], [-1.309, 1.492, 8.408], [-5.731, 6.204, 8.408], [-10.154, 10.916, 8.408], [-1.004, 4.167, 8.845], [-5.426, 8.879, 8.845], [-11.889, 8.879, 8.845], [1.697, 4.86, 9.305], [-4.766, 4.86, 9.305], [-9.188, 9.572, 9.305], [-3.144, 5.722, 9.685], [-7.567, 10.433, 9.685], [-14.029, 10.433, 9.685], [-3.153, 2.581, 10.113], [-7.554, 7.202, 10.174], [-12.008, 12.074, 10.09], [-1.504, 3.407, 10.449], [-5.919, 8.071, 10.45], [-12.37, 8.095, 10.453], [1.179, 4.15, 10.969], [-5.287, 4.136, 10.997], [-9.658, 8.784, 11.006], [-0.542, 2.13, 11.401], [-4.988, 6.789, 11.479], [-9.459, 11.448, 11.434], [-1.368, 4.863, 11.681], [-7.884, 4.749, 11.804], [-12.174, 9.662, 11.484], [-2.693, 6.739, 11.633], [-9.227, 6.697, 11.663], [-13.548, 11.471, 11.61], [0.558, 5.326, 12.752], [-5.888, 5.255, 12.858], [-10.427, 9.922, 12.853], [-2.806, 2.426, 12.807], [-7.314, 6.993, 12.941], [-11.73, 11.772, 12.932], [-3.652, 5.282, 13.064], [-8.149, 9.919, 13.052], [-14.576, 10.05, 12.973], [1.148, 3.328, 13.461], [-3.247, 7.932, 13.435], [-9.924, 7.868, 13.43], [-2.593, 3.958, 13.74], [-6.873, 8.689, 13.403], [-13.901, 8.619, 13.878], [-1.01, 4.856, 14.339], [-7.372, 4.393, 14.367], [-12.196, 9.263, 14.029], [-0.532, 5.486, 16.176], [2.593, 6.094, 16.257], [-4.624, 8.843, 16.181], [-1.552, 9.521, 16.323], [-8.64, 12.206, 16.274], [-5.629, 12.894, 16.347], [-9.654, 16.298, 16.29], [0.58, 7.756, 16.223], [1.522, 3.774, 16.159], [-3.559, 11.161, 16.256], [-2.603, 7.201, 16.178], [-7.629, 14.598, 16.232], [-6.636, 10.576, 16.243], [-10.589, 13.912, 16.151], [-1.012, 7.494, 18.231], [2.068, 8.157, 18.254], [-5.099, 10.871, 18.276], [-2.018, 11.538, 18.265], [-9.167, 14.243, 18.265], [-8.15, 10.201, 18.275], [-12.24, 13.557, 18.23], [1.023, 5.797, 18.271], [-11.202, 15.9, 18.292], [-3.074, 9.181, 18.29], [0.022, 9.859, 18.254], [-7.143, 12.553, 18.314], [-6.097, 8.517, 18.272], [-10.191, 11.892, 18.302], [-0.498, 5.479, 20.34], [2.563, 6.152, 20.34], [-4.58, 8.845, 20.34], [-1.52, 9.518, 20.34], [-8.663, 12.211, 20.34], [-5.602, 12.884, 20.34], [-9.684, 16.25, 20.34], [0.522, 7.835, 20.34], [1.543, 3.796, 20.34], [-3.56, 11.201, 20.34], [-2.539, 7.162, 20.34], [-7.643, 14.567, 20.34], [-6.621, 10.528, 20.34], [-10.704, 13.894, 20.34], [-1.009, 7.499, 22.446], [2.052, 8.172, 22.446], [-5.091, 10.864, 22.446], [-2.03, 11.538, 22.446], [-9.173, 14.23, 22.446], [-8.152, 10.191, 22.446], [-12.234, 13.557, 22.446], [1.032, 5.816, 22.446], [-11.214, 15.913, 22.446], [-3.05, 9.182, 22.446], [0.011, 9.855, 22.446], [-7.132, 12.547, 22.446], [-6.111, 8.508, 22.446], [-10.193, 11.874, 22.446]]}, "structure_relaxed_by_DFT": {"cell_angstrom": [[2.04, 4.712, 0.0], [-15.307, 9.424, 0.0], [0.0, 0.0, 27.946]], "elements": ["F", "F", "F", "Li", "Li", "Li", "F", "F", "F", "F", "F", "F", "F", "F", "F", "Y", "Y", "Y", "Y", "Y", "Y", "F", "F", "F", "F", "F", "F", "F", "F", "F", "Li", "Li", "Li", "F", "F", "F", "F", "F", "F", "Li", "Li", "Li", "F", "F", "F", "F", "F", "F", "F", "F", "F", "Y", "Y", "Y", "Y", "Y", "Y", "F", "F", "F", "F", "F", "F", "F", "F", "F", "Li", "Li", "Li", "F", "F", "F", "Al", "Al", "Al", "Al", "Al", "Al", "Al", "Ru", "Ru", "Ru", "Ru", "Ru", "Ru", "Ru", "Al", "Al", "Al", "Al", "Al", "Al", "Al", "Ru", "Ru", "Ru", "Ru", "Ru", "Ru", "Ru", "Al", "Al", "Al", "Al", "Al", "Al", "Al", "Ru", "Ru", "Ru", "Ru", "Ru", "Ru", "Ru", "Al", "Al", "Al", "Al", "Al", "Al", "Al", "Ru", "Ru", "Ru", "Ru", "Ru", "Ru", "Ru"], "positions_angstrom": [[1.098, 3.417, 5.5], [-5.364, 3.417, 5.5], [-9.787, 8.129, 5.5], [-3.86, 4.173, 6.134], [-8.283, 8.885, 6.134], [-12.706, 13.597, 6.134], [-0.86, 5.033, 6.428], [-7.322, 5.033, 6.428], [-11.745, 9.745, 6.428], [-2.581, 2.977, 6.702], [-7.004, 7.689, 6.702], [-11.426, 12.4, 6.702], [-3.488, 5.803, 6.956], [-7.91, 10.515, 6.956], [-14.373, 10.515, 6.956], [-0.335, 3.004, 7.017], [-4.758, 7.716, 7.017], [-11.22, 7.716, 7.017], [-1.54, 6.232, 8.127], [-8.002, 6.232, 8.127], [-12.425, 10.944, 8.127], [-4.878, 3.411, 8.118], [-9.301, 8.123, 8.118], [-13.724, 12.835, 8.118], [-1.309, 1.492, 8.408], [-5.731, 6.204, 8.408], [-10.154, 10.916, 8.408], [-1.004, 4.167, 8.845], [-5.426, 8.879, 8.845], [-11.889, 8.879, 8.845], [1.697, 4.86, 9.305], [-4.766, 4.86, 9.305], [-9.188, 9.572, 9.305], [-3.144, 5.722, 9.685], [-7.567, 10.433, 9.685], [-14.029, 10.433, 9.685], [-3.159, 2.593, 10.074], [-7.553, 7.209, 10.136], [-12.012, 12.069, 10.057], [-1.506, 3.404, 10.464], [-5.909, 8.068, 10.472], [-12.379, 8.097, 10.467], [1.161, 4.126, 10.926], [-5.302, 4.119, 10.972], [-9.671, 8.778, 10.956], [-0.556, 2.104, 11.37], [-4.991, 6.772, 11.469], [-9.462, 11.438, 11.388], [-1.34, 4.881, 11.622], [-7.876, 4.752, 11.78], [-12.164, 9.674, 11.45], [-2.685, 6.735, 11.628], [-9.222, 6.707, 11.652], [-13.56, 11.47, 11.606], [0.55, 5.311, 12.736], [-5.884, 5.24, 12.866], [-10.433, 9.94, 12.826], [-2.791, 2.435, 12.76], [-7.312, 6.99, 12.899], [-11.725, 11.806, 12.861], [-3.635, 5.227, 12.974], [-8.152, 9.901, 12.978], [-14.578, 9.953, 12.859], [1.084, 3.28, 13.389], [-3.244, 7.902, 13.396], [-9.952, 7.88, 13.351], [-2.65, 3.916, 13.798], [-6.892, 8.682, 13.4], [-13.883, 8.612, 13.862], [-1.039, 4.863, 14.314], [-7.398, 4.366, 14.337], [-12.219, 9.312, 14.0], [-0.588, 5.486, 16.145], [2.626, 6.105, 16.261], [-4.639, 8.865, 16.165], [-1.525, 9.536, 16.338], [-8.632, 12.22, 16.275], [-5.62, 12.903, 16.353], [-9.65, 16.317, 16.307], [0.586, 7.724, 16.26], [1.512, 3.812, 16.205], [-3.534, 11.159, 16.291], [-2.603, 7.239, 16.187], [-7.609, 14.608, 16.264], [-6.633, 10.592, 16.257], [-10.577, 13.922, 16.161], [-1.021, 7.5, 18.264], [2.078, 8.171, 18.295], [-5.094, 10.882, 18.304], [-2.002, 11.551, 18.301], [-9.162, 14.25, 18.287], [-8.148, 10.208, 18.306], [-12.232, 13.566, 18.248], [1.024, 5.814, 18.276], [-11.197, 15.906, 18.297], [-3.065, 9.19, 18.309], [0.032, 9.857, 18.267], [-7.137, 12.554, 18.329], [-6.093, 8.532, 18.285], [-10.187, 11.908, 18.317], [-0.493, 5.485, 20.344], [2.568, 6.158, 20.344], [-4.575, 8.851, 20.344], [-1.514, 9.524, 20.344], [-8.657, 12.217, 20.344], [-5.596, 12.89, 20.344], [-9.678, 16.255, 20.344], [0.527, 7.841, 20.345], [1.548, 3.802, 20.345], [-3.555, 11.207, 20.345], [-2.534, 7.168, 20.345], [-7.637, 14.573, 20.345], [-6.616, 10.534, 20.345], [-10.698, 13.9, 20.345], [-1.004, 7.505, 22.45], [2.057, 8.178, 22.45], [-5.086, 10.87, 22.45], [-2.025, 11.544, 22.45], [-9.168, 14.236, 22.45], [-8.147, 10.197, 22.45], [-12.229, 13.563, 22.45], [1.037, 5.822, 22.45], [-11.209, 15.919, 22.45], [-3.045, 9.188, 22.45], [0.016, 9.861, 22.45], [-7.127, 12.553, 22.45], [-6.106, 8.514, 22.45], [-10.188, 11.88, 22.45]]}, "run_times": ["search of a film's placings with PET-MAD (128 atoms): 142 s on 16 vCPUs (AMD EPYC).", "r²SCAN+rVV10 relaxation of a slab, 5 runs (56 to 128 atoms): 48 to 255 s each on 16 vCPUs (AMD EPYC, Intel Xeon).", "r²SCAN+rVV10 levels of a slab (128 atoms): 70 s on 16 vCPUs (AMD EPYC)."]}